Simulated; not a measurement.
{"title": "Selective deposition: MoO₂Cl₂ [dichlorodioxomolybdenum] on a layer of the inhibitor AcOH [acetic acid] on methylated amorphous SiO₂ (a model of SiOCH), with 2.8 Si–CH₃ and 1.4 OH per nm²", "layer": {"each_molecule_binds_by": "AcOH + OH* → C₂H₃O₂* + H₂O", "molecules_in_the_full_cell": 1, "molecules_per_nm2": 0.7, "note": "The layer is taken as given here, whether or not it would form and last at a process's temperature."}, "notation": "A star marks what is bound to the surface, and an inhibitor's group is written as its formula in square brackets.", "series": [{"series": "Selective deposition: MoO₂Cl₂ [dichlorodioxomolybdenum] on a layer of AcOH [acetic acid] on each surface", "what_changes": "the surface"}, {"series": "Selective deposition: each precursor on a layer of AcOH [acetic acid] on methylated amorphous SiO₂ (a model of SiOCH), with 2.8 Si–CH₃ and 1.4 OH per nm²", "what_changes": "the precursor"}, {"series": "Selective deposition: MoO₂Cl₂ [dichlorodioxomolybdenum] on a layer of each inhibitor on methylated amorphous SiO₂ (a model of SiOCH), with 2.8 Si–CH₃ and 1.4 OH per nm²", "what_changes": "the inhibitor"}], "method": {"slab": "The slab was cut from a glass that the learned potential PET-MAD-S 1.6 quenched from the melt, and that r²SCAN+rVV10 relaxed to zero stress. Its lower part is held, and the cut bonds there are capped with H or OH. That potential chose which silanols to condense, and CH₃ then took the place of four of the six OH that were left. One OH lies in the open, and the other is sheltered, on a Si that also bears a CH₃. r²SCAN+rVV10 relaxed that, and found none of a learned potential's annealed forms lower. Learned potentials proposed the layer's packing. For this record DFT relaxed all but the 34 held atoms of the slab's 114 (Si₂₉C₆H₂₂O₅₇), in a periodic cell of 12.05 by 12.04 Å at 91° (1.45 nm²) that is 27.5 Å high.", "dft": "Plane-wave PAW DFT, with a cutoff of 540 eV (around which the plane waves fade out), the Γ point alone, Gaussian smearing of 0.01 eV and a dipole correction. Each gas is one molecule in a box, at the same cutoff. Structures were converged on r²SCAN+rVV10's own forces, to 0.05 eV/Å, or at worst 0.1, unless a doubt says otherwise, by our optimiser, in which a learned potential only chooses the next point. Each energy is then a single point with a search for lower electronic states, magnetic ones included. The values in HSE06-D3(BJ), optB88-vdW, rev-vdW-DF2 and ωB97M-V are such single points on r²SCAN+rVV10's structures, and not those methods' own minima or saddles.", "search": "The structures were proposed by the potential PET-MAD (PET-MAD-S 1.6, learned from r²SCAN without spin), with D3(BJ) added. For binding, the whole precursor was dropped on the layer from up to 32 starts, and the lowest were briefly annealed with the layer. A reaction's own start counts as bound too, unless the potential's way in to it has a hump that would hinder it. A lower start behind such a hump is noted, or listed as a reaction if it binds by over 1.8 eV. Each search's energies count from the lowest, in DFT, of a few forms of the layer alone, among them any lower one that it had itself made. These reactions were searched, unless a note says otherwise: up to three sorts with the face itself, at the roomiest places that the layer leaves, and the likeliest of a few sorts of attack on the inhibitor. For each, the precursor was lowered into the layer from up to 32 starts, held with its bonds half made, and annealed. The lowest structures were climbed to saddles, or scanned along those bonds. Where the top was low, the precursor was also drawn back out by stages, to look for a higher point on its way in. DFT then converged the best path's top and its products, but didn't follow the path between them. A saddle has a negative curvature in DFT along the reacting bonds, and may have soft unstable motions besides. Where none was reached, the top is a structure that springs held, without the springs' energy, which can lie above or below the true saddle. Where the way in has a top too, the values are for the one whose free energy at 500 K is estimated to be higher, and each rate takes whichever is higher by its own method and temperature. A second learned potential also annealed some of the best structures, and its structure is used where DFT found that clearly lower. A lower pose or path, or another reaction altogether, may exist.", "states": "All of these are r²SCAN+rVV10's, unless a key names another method. An atom's number is its place in the cell, and a bonded neighbour is any atom within about 1.3 times the sum of the covalent radii, which at a saddle can be a mere contact. Energies count from the surface before the step, with any arriving gas far away. A slab's gap and edges are those of the whole thin slab at its k-points, surface states and underside included, so they aren't the material's own. The dipole is the whole cell's, and is positive where its positive end is on top. The room above a site is the mean distance to the inhibitors' nearest heavy atom from points 1.5, 3 and 4.5 Å above it, each counted up to 6 Å. Positions are those of the precursor and the atoms that hold it, with the vacuum along +z.", "rates": "Rates are by transition-state theory, from each named method's energies on r²SCAN+rVV10's structures, with a value for each temperature. The spread is the range of the methods' logarithms. rev-vdW-DF2 and optB88-vdW are close kin, so their agreement shows little. Gases are ideal, with their translation, rigid rotation, symmetry number and spin. Calculated vibrations are r²SCAN+rVV10's harmonic ones, of the whole molecule and of the surface's light atoms that it engages. A small imaginary one counts as real, and any under 50 cm⁻¹ is raised to that. Estimated vibrations come from a rule of ours, which turns a gas's rigid motions into soft vibrations and is fitted to calculated ones, so their prefactors are only typical ones. On 919 calculated states, most of them outside that fit, it misses the free energy's thermal part by 12% on average (about 13-fold in a rate at 280 °C), and by far more with bulky ligands, so it's shifted to match a like calculated state where there is one. Every site is taken to cover 0.2 nm², to match the calculated one, to ignore its neighbours and to trap each molecule that strikes it while it's empty. Desorption follows from that by detailed balance. “At once” marks a constant over kT/h, about 10¹³ s⁻¹, where this theory fails and no spread is given. A reaction's rate is how fast an unreacted site is converted for good, if that were its only reaction. A product can fall back until its by-product leaves, or until a further step uses it up, which is assumed to take a second. Only the time that a site spends unreacted is counted, so a rate can exceed that step's. The rate includes the wait for a molecule, so it can't exceed the collisions, and methods that all reach that limit may still differ on the barrier. Tunnelling, other conformers and a weakly bound molecule's free gliding are left out, so the spread isn't the whole error. These are single steps on an ideal face, and not rates of growth."}, "known_errors": ["This method's transition states missed our check against measurements: r²SCAN+rVV10 put 18 of 19, mostly of small molecules on silicon and metals, lower against the gas than experiments do, and was off by 0.38 eV on average (76% of their mean size, or 3.7 decades in a rate at 250 °C), and rev-vdW-DF2 by 0.30 eV (59%). A second check judged r²SCAN+rVV10's mean errors by pass marks that we fixed beforehand. Its measurements are mostly of small molecules, and its desorptions mostly of weakly bound ones, near 200 K. The 55 free-energy barriers to desorption from metals were 22% off, mostly too high, which passes, but is no better than guessing one value for all (rev-vdW-DF2 was 30% off, mostly too low, and misses). Without Au and Ag r²SCAN+rVV10's error is 32%, which would miss. The 31 on bare oxides and graphite were 18% off, which passes (rev-vdW-DF2 was 29% off, and misses). The 20 prefactors of desorption were 1.5 decades off, mostly too high, which only just passes, but is no better than guessing one value for all. The 16 free-energy barriers to a first reaction on metals were 26% off, mostly too low, which misses (rev-vdW-DF2 was 26% off, mostly too low, and misses). The 14 free-energy barriers to a layer's decomposition on metals were 51% off, mostly too high, which misses, and is no better than guessing one value for all (rev-vdW-DF2 was 50% off, and misses). The worst was four times too high, in a perfect layer that left its fragments no free site, and 3 more layers gave no value. The 10 chances that a precursor reacts at a collision were 4.2 decades off, too high in 8, which misses, and is no better than guessing one value for all (rev-vdW-DF2 was 4.0 decades off, too high in 8, and misses). About half of those references are our estimates from the dose that saturates a face, whereas the calculation is for its best site. The 12 chances that H₂ or CH₄ reacts at a collision with a metal were 1.6 decades off, too high in 12, which passes (rev-vdW-DF2 was 1.0 decades off, too high in 10, and passes). The 43 full layers' densities were 27% off, which misses. On metals the outcome was right for 42 of 43 molecules that react on heating, and 18 of 27 that leave whole, which misses. Another 5 of its slowest cases hadn't ended. No rate was checked for a precursor of Mo, Ru or Hf, on a native oxide, or for any precursor on a layer.", "The layer is one packing in a small periodic cell, on an ideal slab, and a missing molecule repeats in every cell. A real layer has a range of gaps, and boundaries and dirt, and can spread aside to make room. A co-reactant can also change it, as by hydrolysing a silane's remaining ligands. So these numbers don't say whether a real film grows. No barrier in a layer has been checked against a measurement.", "Forty cases on layers were searched again, from another seed and with twice the effort. In r²SCAN+rVV10, 76 bound states moved by 0.06 eV on average (5% of the binding), and three were lower by 0.2 to 0.9 eV. 126 reactions' tops moved by 0.15 eV (13% of their mean distance from the gas's level): 12 were lower by 0.2 to 1.3 eV, and 14 higher by 0.2 to 1.0. So the fastest rate at 250 °C moved over a hundredfold on 17 of 75 faces. Both searches share their potentials and their rules for sites, and can miss the same path.", "Outside the rates, energies are electronic ones, extrapolated to no smearing, with no zero-point, thermal or entropy terms and no spin–orbit coupling. They hold for this slab and coverage, and the slab's size wasn't varied for this case.", "These are calculated steps on ideal slabs, and no forecast of whether or where a film grows, even where the methods agree. A rule that we built on such steps called 22 of 50 published cases of selective deposition rightly (44%), where always saying “no selectivity” gets 25.", "The SiOCH slab may not be in its lowest form. "], "doubts": ["This is one patch of 1.5 nm² of one glass, whose sites differ from each other and from other patches'. It has strained small rings, and hollows about 5 Å deep. Its methyls are all on top, where a real low-k film also has them inside, and often pores."], "on_the_full_layer": {"the_layer_alone": {"room_above_the_roomiest_site_Å": 6.0, "gap_eV": {"r²SCAN+rVV10": 5.8, "HSE06-D3(BJ)": 6.88}, "band_edges_from_the_vacuum_eV": {"r²SCAN+rVV10": {"highest_filled": -6.81, "lowest_empty": -1.02}, "HSE06-D3(BJ)": {"highest_filled": -7.73, "lowest_empty": -0.85}}, "dipole_e_Å": 0.18}, "binding": {"value": {"quantity": "adsorption energy of the whole precursor, which is negative where it binds", "eV": {"r²SCAN+rVV10": -0.57, "HSE06-D3(BJ)": -0.65, "optB88-vdW": -0.62, "rev-vdW-DF2": -0.43, "ωB97M-V": -0.6}, "agreement": "The slab's 5 methods with dispersion agree on the sign, and span 0.22 eV, or 39% of r²SCAN+rVV10's value."}, "held_by": "no bond or hydrogen bond, going by distances", "shortest_distances_Å": {"its Mo to the face's O": 2.77}, "height_of_its_Mo_above_the_undisturbed_layer's_highest_heavy_atom_Å": 0.3, "bader_charge_of_the_bound_molecule_e": -0.01}, "reactions": [{"sort": "exchange of its Cl with the face's O–H", "equation": "O–H* + MoO₂Cl₂ → O–MoO₂Cl* + HCl", "outcome": "DFT converged a saddle, which in the learned potential leads from the whole precursor to the products. On the way in between the inhibitors, the potential found no hump that lay above both its own top of the reaction and a level 1.1 eV under the gas.", "values": [{"quantity": "energy of the saddle, from the layer and the gas apart", "eV": {"r²SCAN+rVV10": 0.66, "HSE06-D3(BJ)": 0.54, "optB88-vdW": 0.52, "rev-vdW-DF2": 0.73, "ωB97M-V": 0.72}, "agreement": "The slab's 5 methods with dispersion agree on the sign, and span 0.21 eV, or 32% of r²SCAN+rVV10's value."}, {"quantity": "barrier, from the bound precursor to the saddle", "eV": {"r²SCAN+rVV10": 1.23, "HSE06-D3(BJ)": 1.19, "optB88-vdW": 1.14, "rev-vdW-DF2": 1.16, "ωB97M-V": 1.32}, "agreement": "The slab's 5 methods with dispersion span 0.18 eV, or 15% of r²SCAN+rVV10's value."}, {"quantity": "reaction energy with all the products on the surface, from the layer and the gas apart", "eV": {"r²SCAN+rVV10": 0.12, "HSE06-D3(BJ)": -0.1, "optB88-vdW": -0.08, "rev-vdW-DF2": 0.16, "ωB97M-V": 0.05}, "agreement": "The slab's 5 methods with dispersion disagree on the sign, and span 0.26 eV, or 217% of r²SCAN+rVV10's value."}, {"quantity": "reaction energy with its last product in the gas, from the layer and the gas apart", "eV": {"r²SCAN+rVV10": 0.4, "HSE06-D3(BJ)": 0.2, "optB88-vdW": 0.23, "rev-vdW-DF2": 0.42, "ωB97M-V": 0.29}, "agreement": "The slab's 5 methods with dispersion agree on the sign, and span 0.22 eV, or 55% of r²SCAN+rVV10's value."}], "states": [{"state": "the reaction's top", "energy_eV": 0.66, "lengths_Å": {"H107–Cl118": 1.46, "Mo115–O106": 2.01, "O106–H107": 1.32, "Mo115–Cl118": 2.79}, "height_of_its_Mo_above_the_undisturbed_layer's_highest_heavy_atom_Å": -1.6, "bonded_neighbours_Å": {"O106": "Si72 1.66, Mo115 2.01", "H107": "Cl118 1.46", "Mo115": "O116 1.68, O117 1.68, O106 2.01, Cl119 2.25, Cl118 2.79", "Cl118": "H107 1.46, Mo115 2.79"}, "bader_charges_e": {"O106": -1.43, "H107": 0.5, "Mo115": 2.55, "Cl118": -0.52}, "gap_eV": {"r²SCAN+rVV10": 2.75, "HSE06-D3(BJ)": 4.0}, "dipole_e_Å": -0.12}, {"state": "the products on the surface", "energy_eV": 0.12, "lengths_Å": {"H107–Cl118": 1.3, "Mo115–O106": 1.85, "O106–H107": 4.45, "Mo115–Cl118": 4.32}, "height_of_its_Mo_above_the_undisturbed_layer's_highest_heavy_atom_Å": -1.8, "bonded_neighbours_Å": {"O106": "Si72 1.66, Mo115 1.85", "H107": "Cl118 1.30", "Mo115": "O116 1.68, O117 1.70, O106 1.85, Cl119 2.24", "Cl118": "H107 1.30"}, "bader_charges_e": {"O106": -1.35, "H107": 0.36, "Mo115": 2.59, "Cl118": -0.38}, "gap_eV": {"r²SCAN+rVV10": 3.13, "HSE06-D3(BJ)": 4.37}, "dipole_e_Å": -0.11}, {"state": "the surface without what leaves", "energy_eV": 0.4, "lengths_Å": {"Mo115–O106": 1.86}, "height_of_its_Mo_above_the_undisturbed_layer's_highest_heavy_atom_Å": -1.7, "bonded_neighbours_Å": {"O106": "Si72 1.65, Mo115 1.86", "Mo115": "O117 1.68, O116 1.68, O106 1.86, Cl119 2.25"}, "bader_charges_e": {"O106": -1.36, "Mo115": 2.58}, "gap_eV": {"r²SCAN+rVV10": 3.43, "HSE06-D3(BJ)": 4.68}, "dipole_e_Å": 0.04}], "positions_Å": {"the reaction's top": "Si72 8.66 6.60 14.60; O106 7.44 6.31 15.69; H107 7.52 6.91 16.86; Mo115 5.43 6.34 15.90; O116 4.67 7.81 15.67; O117 4.64 5.53 17.15; Cl118 6.85 7.53 17.99; Cl119 4.94 5.11 14.08"}}, {"sort": "an attack at the O that anchors the inhibitor, with a ligand going to the face's Si", "equation": "[C₂H₃O₂]* + MoO₂Cl₂ → Cl* + [C₂H₃O₂]MoO₂Cl", "outcome": "DFT converged a saddle, which in the learned potential leads from the whole precursor to the products. On the way in between the inhibitors, the potential found no hump that lay above both its own top of the reaction and a level 1.1 eV under the gas.", "doubts": ["Some of these results are doubtful; see the notes after them."], "values": [{"quantity": "energy of the saddle, from the layer and the gas apart", "eV": {"r²SCAN+rVV10": 0.85, "HSE06-D3(BJ)": 0.79, "optB88-vdW": 0.74, "rev-vdW-DF2": 0.88, "ωB97M-V": 0.83}, "agreement": "The slab's 5 methods with dispersion agree on the sign, and span 0.14 eV, or 16% of r²SCAN+rVV10's value."}, {"quantity": "barrier, from the bound precursor to the saddle", "eV": {"r²SCAN+rVV10": 1.42, "HSE06-D3(BJ)": 1.44, "optB88-vdW": 1.36, "rev-vdW-DF2": 1.31, "ωB97M-V": 1.43}, "agreement": "The slab's 5 methods with dispersion span 0.13 eV, or 9% of r²SCAN+rVV10's value."}, {"quantity": "reaction energy with all the products on the surface, from the layer and the gas apart", "eV": {"r²SCAN+rVV10": -0.37, "HSE06-D3(BJ)": -0.54, "optB88-vdW": -0.55, "rev-vdW-DF2": -0.32, "ωB97M-V": -0.43}, "agreement": "The slab's 5 methods with dispersion agree on the sign, and span 0.23 eV, or 62% of r²SCAN+rVV10's value."}, {"quantity": "reaction energy with its last product in the gas, from the layer and the gas apart", "eV": {"r²SCAN+rVV10": 0.27, "HSE06-D3(BJ)": 0.27, "optB88-vdW": 0.3, "rev-vdW-DF2": 0.23, "ωB97M-V": 0.29}, "agreement": "The slab's 5 methods with dispersion agree on the sign, and span 0.07 eV, or 26% of r²SCAN+rVV10's value."}], "states": [{"state": "the reaction's top", "energy_eV": 0.85, "lengths_Å": {"Mo115–O110": 1.95, "Cl118–Si71": 2.2, "Mo115–Cl118": 2.92, "O110–Si71": 3.26}, "height_of_its_Mo_above_the_undisturbed_layer's_highest_heavy_atom_Å": 0.9, "other_changes_among_the_surface's_own_bonds": "Si71–O111 formed", "bonded_neighbours_Å": {"Si71": "O66 1.64, O78 1.64, O65 1.65, O111 2.05, Cl118 2.20", "O110": "C109 1.31, Mo115 1.95", "Mo115": "O117 1.67, O116 1.68, O110 1.95, Cl119 2.26, Cl118 2.92", "Cl118": "Si71 2.20, Mo115 2.92"}, "bader_charges_e": {"Si71": 3.28, "O110": -1.22, "Mo115": 2.56, "Cl118": -0.74}, "gap_eV": {"r²SCAN+rVV10": 3.44, "HSE06-D3(BJ)": 4.53}, "dipole_e_Å": -0.32}, {"state": "the products on the surface", "energy_eV": -0.37, "lengths_Å": {"Mo115–O110": 2.13, "Cl118–Si71": 2.02, "Mo115–Cl118": 4.32, "O110–Si71": 6.88}, "height_of_its_Mo_above_the_undisturbed_layer's_highest_heavy_atom_Å": -0.6, "bonded_neighbours_Å": {"Si71": "O78 1.60, O65 1.62, O66 1.63, Cl118 2.02", "O110": "C109 1.28, Mo115 2.13", "Mo115": "O116 1.68, O117 1.68, O110 2.13, O111 2.17, Cl119 2.26, C109 2.54", "Cl118": "Si71 2.02"}, "bader_charges_e": {"Si71": 3.3, "O110": -1.19, "Mo115": 2.57, "Cl118": -0.78}, "gap_eV": {"r²SCAN+rVV10": 4.13, "HSE06-D3(BJ)": 5.16}, "dipole_e_Å": -0.74}, {"state": "the surface without what leaves", "energy_eV": 0.27, "lengths_Å": {"Cl118–Si71": 2.03}, "bonded_neighbours_Å": {"Si71": "O78 1.60, O65 1.61, O66 1.63, Cl118 2.03", "Cl118": "Si71 2.03"}, "bader_charges_e": {"Si71": 3.3, "Cl118": -0.79}, "gap_eV": {"r²SCAN+rVV10": 6.33, "HSE06-D3(BJ)": 7.37}, "dipole_e_Å": -0.22}], "notes_on_the_results": {"doubts": ["Its saddle is so flat that the precursor's and the reacting atoms' vibrations show no unstable mode, so it may be only a shoulder."]}}], "rates": {"celsius": [250, 400, 550], "gas_pressure_Pa": 10, "log10_collisions_with_a_site_per_second": [4.2, 4.2, 4.1], "the_whole_molecule": {"vibrations": "estimated", "entropy_of_adsorption_J_per_mol_K_at_400_C_and_1_bar": -163, "desorption": {"log10_rate_constant_per_second": {"r²SCAN+rVV10": [12.3, "at once", "at once"], "rev-vdW-DF2": ["at once", "at once", "at once"], "optB88-vdW": [11.8, 12.9, "at once"], "HSE06-D3(BJ)": [11.5, 12.7, "at once"], "ωB97M-V": [12.0, 13.0, "at once"]}}, "log10_share_of_sites_taken_if_it_did_not_react": {"r²SCAN+rVV10": [-8.1, -9.1, -9.7], "rev-vdW-DF2": [-9.4, -10.1, -10.5], "optB88-vdW": [-7.6, -8.7, -9.4], "HSE06-D3(BJ)": [-7.3, -8.5, -9.2], "ωB97M-V": [-7.8, -8.9, -9.5], "spread": [2.1, 1.6, 1.3]}}, "reactions": [{"equation": "O–H* + MoO₂Cl₂ → O–MoO₂Cl* + HCl", "vibrations": "calculated and estimated", "over_its_transition_state_from_the_bound_molecule": {"log10_prefactor_per_second_at_400_C": 12.5, "arrhenius_activation_energy_eV_at_400_C": {"r²SCAN+rVV10": 1.1, "rev-vdW-DF2": 1.03, "optB88-vdW": 1.0, "HSE06-D3(BJ)": 1.06, "ωB97M-V": 1.19}, "log10_rate_constant_per_second": {"r²SCAN+rVV10": [2.0, 4.3, 5.8], "rev-vdW-DF2": [2.6, 4.8, 6.2], "optB88-vdW": [2.9, 5.0, 6.4], "HSE06-D3(BJ)": [2.4, 4.6, 6.1], "ωB97M-V": [1.1, 3.7, 5.3], "spread": [1.8, 1.3, 1.1]}}, "log10_reverse_rate_constant_per_second": {"r²SCAN+rVV10": [7.5, 8.8, 9.6], "rev-vdW-DF2": [7.3, 8.6, 9.4], "optB88-vdW": [7.0, 8.4, 9.3], "HSE06-D3(BJ)": [6.6, 8.1, 9.0], "ωB97M-V": [6.3, 7.8, 8.8], "spread": [1.2, 1.0, 0.8]}, "desorption_of_its_by_product": {"log10_prefactor_per_second_at_400_C": 14.9, "arrhenius_activation_energy_eV_at_400_C": {"r²SCAN+rVV10": 0.27, "rev-vdW-DF2": 0.24, "optB88-vdW": 0.29, "HSE06-D3(BJ)": 0.28}, "log10_rate_constant_per_second": {"r²SCAN+rVV10": [12.3, 12.9, "at once"], "rev-vdW-DF2": [12.6, 13.1, "at once"], "optB88-vdW": [12.1, 12.7, 13.1], "HSE06-D3(BJ)": [12.2, 12.8, 13.2], "ωB97M-V": [12.7, "at once", "at once"], "spread": [0.6, null, null]}}, "log10_chance_that_a_colliding_molecule_reacts_before_it_leaves": {"r²SCAN+rVV10": [-10.3, -8.9, -8.0], "rev-vdW-DF2": [-11.0, -9.4, -8.4], "optB88-vdW": [-8.9, -7.8, -7.1], "HSE06-D3(BJ)": [-9.2, -8.0, -7.2], "ωB97M-V": [-10.9, -9.4, -8.4], "spread": [2.1, 1.6, 1.3]}, "log10_rate_per_site_per_second_if_it_were_the_only_reaction": {"r²SCAN+rVV10": [-6.1, -4.8, -3.9], "rev-vdW-DF2": [-6.8, -5.3, -4.3], "optB88-vdW": [-4.7, -3.7, -3.0], "HSE06-D3(BJ)": [-5.0, -3.9, -3.1], "ωB97M-V": [-6.7, -5.2, -4.2], "spread": [2.1, 1.6, 1.3]}}, {"equation": "[C₂H₃O₂]* + MoO₂Cl₂ → Cl* + [C₂H₃O₂]MoO₂Cl, where the inhibitor's group is in square brackets", "vibrations": "estimated", "over_its_transition_state_from_the_bound_molecule": {"log10_prefactor_per_second_at_400_C": 12.5, "log10_rate_constant_per_second": {"r²SCAN+rVV10": [-0.4, 2.5, 4.3], "rev-vdW-DF2": [0.7, 3.3, 5.0], "optB88-vdW": [0.2, 2.9, 4.7], "HSE06-D3(BJ)": [-0.5, 2.4, 4.2], "ωB97M-V": [-0.4, 2.5, 4.3], "spread": [1.2, 0.9, 0.8]}}, "log10_rate_per_site_per_second_if_it_were_the_only_reaction": {"r²SCAN+rVV10": [-8.4, -6.6, -5.4], "rev-vdW-DF2": [-8.7, -6.8, -5.5], "optB88-vdW": [-7.4, -5.8, -4.7], "HSE06-D3(BJ)": [-7.9, -6.1, -5.0], "ωB97M-V": [-8.3, -6.4, -5.2], "spread": [1.3, 1.0, 0.8]}}]}}, "run_times": ["annealing of the layer with the learned potential PET-MAD and D3(BJ) (114 atoms): 529 s on 16 vCPUs (AMD EPYC).", "search for the precursor's poses on the layer with the learned potential PET-MAD and D3(BJ) (119 atoms): 525 s on 16 vCPUs (AMD EPYC).", "search for the precursor's reaction in the layer with the learned potential PET-MAD and D3(BJ), 2 runs (119 atoms): 1,439 to 2,900 s each on 16 vCPUs (AMD EPYC, Intel Xeon).", "r²SCAN+rVV10 relaxation of a molecule in the DFT code, with the learned potential PET-MAD choosing the steps, 3 runs (2 to 11 atoms): 15 to 64 s each on 8 vCPUs (AMD EPYC).", "r²SCAN+rVV10 single point of a molecule in the DFT code, with a search for lower electronic states, 3 runs (2 to 11 atoms): 16 to 92 s each on 8 vCPUs (AMD EPYC).", "r²SCAN+rVV10 relaxation, with the learned potential PET-MAD choosing the steps, 8 runs (108 to 119 atoms): 36 to 232 s each on 16 vCPUs (AMD EPYC).", "anneals by molecular dynamics, and relaxations with a learned potential, and not DFT, 3 runs (119 atoms): 53 to 122 s each on one shared H100.", "r²SCAN+rVV10 single point, with a search for lower electronic states, 8 runs (108 to 119 atoms): 68 to 135 s each on 16 vCPUs (AMD EPYC, Intel Xeon).", "r²SCAN+rVV10 search for a saddle in the DFT code, with the learned potential PET-MAD choosing the steps, 3 runs (119 atoms): 80 to 256 s each on 16 vCPUs (AMD EPYC).", "rev-vdW-DF2 single point, with a search for lower electronic states (114 atoms): 83 s on 16 vCPUs (Intel Xeon).", "optB88-vdW single point, with a search for lower electronic states (114 atoms): 52 s on 16 vCPUs (AMD EPYC).", "HSE06-D3(BJ) single point, with a search for lower electronic states (114 atoms): 20 s on one H200.", "ωB97M-V single point, with a search for lower electronic states (114 atoms): 31 s on one H200.", "rev-vdW-DF2 single point of a molecule in the DFT code, with a search for lower electronic states, 3 runs (2 to 11 atoms): 15 to 47 s each on 8 vCPUs (AMD EPYC).", "optB88-vdW single point of a molecule in the DFT code, with a search for lower electronic states, 3 runs (2 to 11 atoms): 11 to 40 s each on 8 vCPUs (AMD EPYC).", "HSE06-D3(BJ) single point of a molecule in the DFT code, with a search for lower electronic states, 2 runs (2 to 5 atoms): 14 to 23 s each on 8 vCPUs (AMD EPYC).", "ωB97M-V single point of a molecule in the DFT code, with a search for lower electronic states, 2 runs (2 to 5 atoms): 35 to 38 s each on 8 vCPUs (AMD EPYC).", "HSE06-D3(BJ) single point of a molecule in the DFT code, with a search for lower electronic states (11 atoms): 15 s on one H200.", "ωB97M-V single point of a molecule in the DFT code, with a search for lower electronic states (11 atoms): 30 s on one H100.", "rev-vdW-DF2 single points on 7 structures in the DFT code, with a search for lower electronic states (119 atoms): 606 s on 16 vCPUs (Intel Xeon).", "optB88-vdW single points on 7 structures in the DFT code, with a search for lower electronic states (119 atoms): 429 s on 16 vCPUs (AMD EPYC).", "HSE06-D3(BJ) single points on 7 structures in the DFT code, with a search for lower electronic states (119 atoms): 121 s on one H200.", "ωB97M-V single points on 7 structures in the DFT code, with a search for lower electronic states (119 atoms): 241 s on one H100.", "r²SCAN+rVV10 force constants by finite differences in the DFT code, 4 runs (114 to 119 atoms): 152 to 678 s each on 16 vCPUs (AMD EPYC).", "r²SCAN+rVV10 force constants by finite differences in the DFT code (5 atoms): 143 s on 8 vCPUs (AMD EPYC)."]}